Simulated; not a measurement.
{"title": "GeCl₄(g) + H* → GeCl₃* + HCl(g), at a surface Ge atom next to Ge on H-covered Si(001)-2×1", "sort": "exchange with a surface group", "process": "epitaxy on Si from the vapour, or its doping, pretreatment or contamination", "equation": "GeCl₄(g) + H* → GeCl₃* + HCl(g)", "surface": "H-covered Si(001)-2×1: rows of dimers, eight to a cell. Each dangling bond bears H. The site is the two atoms of one dimer (Ge and Ge), which each bear H. The step takes place at the first of those two atoms. In the equation, * marks a group on the surface.", "molecules": ["germanium tetrachloride"], "series": [{"series": "exchange with a surface group, as the reaction changes (crystal: Si; face: (001)-2×1; cover of the other sites: H; at a surface Ge atom next to Ge)", "what_changes": "the reaction", "here": "GeCl₄(g) + H* → GeCl₃* + HCl(g)"}, {"series": "exchange with a surface group, as the site's atoms change (reaction: GeCl₄(g) + H* → GeCl₃* + HCl(g); crystal: Si; face: (001)-2×1; cover of the other sites: H)", "what_changes": "the site's atoms", "here": "at a surface Ge atom next to Ge"}], "method": {"slab": "The slab has 7 atomic layers, and was built at the bulk's r²SCAN+rVV10 lattice constants. Its lowest two layers are held, as is the underside's ending of H. The top's reconstruction and cover were chosen, and weren't tested against others. For this record DFT relaxed all but the 64 held atoms of the slab's 160 (Ge₂Si₁₁₀H₄₈), in a periodic cell of 15.37 by 15.37 Å at 90° (2.36 nm²) that is 27.5 Å high. Any DFT that went into making the slab beforehand, as for its lattice constants, was done in our DFT code, another plane-wave PAW code.", "dft": "Plane-wave PAW DFT in VASP 6.6.1, with a cutoff of 500 eV, the single k-point (0.25, 0.25), Gaussian smearing of 0.02 eV and a dipole correction. Each gas is one molecule in a box, at the same cutoff. The PAW datasets are VASP's Cl_h, Ge_d, H_GW and Si, whose projectors are applied in real space on slabs. Structures were converged on r²SCAN+rVV10's own forces, to 0.03 eV/Å unless a doubt says otherwise, by our optimiser, in which a learned potential only chooses the next point. Each energy is then a single point from a fresh start, with its total moment held at a whole number. Where a closed shell on a slab had orbitals that polarise easily, or a narrow gap, a start with opposed moments was tried too, and a triplet if that won, if the gap was narrow or, in r²SCAN+rVV10, if one atom had filled and empty levels close together. A molecule with a small gap was tried at other total moments. Other methods began from r²SCAN+rVV10's moments, and on a slab kept an open shell's total. The lowest state is given, and that search can miss a lower one. The values in HSE06-D3(BJ), rev-vdW-DF2 and RPBE are such single points on r²SCAN+rVV10's structures, and not those methods' own minima or saddles. RPBE has no dispersion term, so can put a state that dispersion binds, as it does a large adsorbed molecule, far too high. Short launches in RPBE start each run, seed its spins, and print the charges of r²SCAN+rVV10's orbitals, which they then hold still. Their energies and forces, of which VASP can warn, aren't used.", "search": "Paths were searched with the potential PET-MAD (PET-MAD-S 1.6, learned from r²SCAN without spin), with D3(BJ) added. From 1 choice of reacting atoms it relaxed 336 poses with the bonds half made, tried to climb from 48 of them to saddles, and drove the bonds from 30 other starts, and found 6 paths, repeats included. 2 of the lowest paths were then tried in DFT. A path, or another reaction altogether, may exist.", "zero_point_terms": "They are harmonic, from the vibrations of 11 atoms at and around the reacting bonds, with all the others held. Each is for r²SCAN+rVV10's own states, and needn't suit a method whose value is between others. DFT's are from central differences of 0.03 Å, which soften the turning of an X–H, so that a free H₂'s or HF's reads up to about 200i cm⁻¹. "}, "known_errors": ["This sort of step hasn't been checked against measurements. Where 17 of our saddles' energies from the gas were set against experiments, mostly for small molecules on silicon and metals, r²SCAN+rVV10 was off by 0.38 eV on average (70% of their mean size), and too low in 16. On the same structures the error was 0.30 eV (55%) in rev-vdW-DF2, 0.28 eV (51%) in RPBE. These checks, and any counts of repeated searches, are from calculations in our DFT code, another code. On our DFT code's structures for 81 cases, VASP's barriers and energies differed from that code's by a mean 0.016 eV in r²SCAN+rVV10 (1.4% of their mean size), by 0.009 eV or less in HSE06-D3(BJ) and RPBE (under 1%), and by 0.031 eV in rev-vdW-DF2 (3%). In the 38 quickest of 64 cases that were repeated whole, r²SCAN+rVV10's values differed by a median 0.013 eV (1%). But three of those searches ended with another path or site, and had values up to fourfold, or 1.5 eV, apart.", "In 94 random steps of this kind, a second search with two to four times the tries found a path more than 0.1 eV lower, or one with no barrier, in 6, where barriers averaged 1.0 eV. Six slower ones hadn't ended, and neither search can find a mechanism that wasn't among its routes.", "In our DFT code, a finer k-mesh moved barriers and reaction energies by under 0.01 eV on average (under 1%), and by 0.17 eV at most.", "Energies are electronic ones, extrapolated to no smearing, with no zero-point, thermal or entropy terms and no spin–orbit coupling. They hold for this slab and coverage, and the slab's size wasn't varied for this case."], "reacting_bonds": {"where_the_product's_search_began": "the two bonds swap partners", "bonds_to_form": ["Ge161–Ge11", "Cl162–H159"], "bonds_to_break": ["Ge161–Cl162", "Ge11–H159"]}, "outcome": "No path for this step was found, so the barrier is unknown. One search ended thus: “It reacted in another way first.” The product is the lowest that a separate search with the potential found, relaxed by DFT.", "values": [{"quantity": "barrier", "definition": "No path was found.", "eV": null}, {"quantity": "adsorption energy", "definition": "The energy of the adsorbed complex less that of the reactants apart. It's negative where the gas binds, before it reacts. Only places near the reacting sites were searched.", "eV": {"r²SCAN+rVV10": -0.33, "HSE06-D3(BJ)": -0.47, "rev-vdW-DF2": -0.34, "RPBE": 0.31}, "agreement": "The slab's 3 methods with dispersion agree on the sign, and span 0.14 eV, or 42% of r²SCAN+rVV10's value. RPBE, without dispersion, has the opposite sign to r²SCAN+rVV10.", "zero_point_term_to_add_eV": {"r²SCAN+rVV10": 0.02}}, {"quantity": "reaction energy", "definition": "The energy of the products apart less that of the reactants apart. It's negative where the step releases energy.", "eV": {"r²SCAN+rVV10": -0.44, "HSE06-D3(BJ)": -0.67, "rev-vdW-DF2": -0.54, "RPBE": 0.06}, "agreement": "The slab's 3 methods with dispersion agree on the sign, and span 0.23 eV, or 52% of r²SCAN+rVV10's value. RPBE, without dispersion, has the opposite sign to r²SCAN+rVV10.", "zero_point_term_to_add_eV": {"r²SCAN+rVV10": -0.04}}], "notes": ["HSE06-D3(BJ)'s exact exchange is on VASP's coarser grid (PRECFOCK = Fast). "], "states": {"about": "All of these are r²SCAN+rVV10's, unless a key names another method. An atom's number is its place in the cell, and a bonded neighbour is any atom within about 1.3 times the sum of the covalent radii, which at a saddle can be a mere contact. Energies count from the surface before the step, with any arriving gas far away. Stiff vibrations are the harmonic ones above 1300 cm⁻¹, of the atoms around the reacting bonds alone. A slab's gap and edges are those of the whole thin slab at its k-points, surface states and underside included, so they aren't the material's own. Those points omit Γ, so they can overstate even the slab's gap, and serve only to compare states. Where a molecule has no bound empty level, its LUMO is a state of its box. The dipole is the whole cell's, and is positive where its positive end is on top. Bader's charges are left out where their basins were doubtful, and on a slab with covalent bonds between like atoms, where their signs can mislead. Hirshfeld's are on another scale, and are usually several times smaller. ", "in_order": [{"state": "the surface before the step", "is": "a minimum", "lengths_Å": {"Ge11–H159": 1.54}, "stiff_vibrations_per_cm": [2061, 2067], "bonded_neighbours_Å": {"Ge11": "H159 1.54, Si23 2.39, Si27 2.39, Ge12 2.49", "H159": "Ge11 1.54"}, "hirshfeld_charges_e": {"Ge11": 0.06, "H159": -0.06}, "gap_eV": {"r²SCAN+rVV10": 1.99, "HSE06-D3(BJ)": 2.42}, "band_edges_from_the_vacuum_eV": {"r²SCAN+rVV10": {"highest_filled": -5.38, "lowest_empty": -3.39}, "HSE06-D3(BJ)": {"highest_filled": -5.62, "lowest_empty": -3.2}}, "dipole_e_Å": 0.21}, {"state": "the arriving gas", "is": "a molecule of GeCl₄", "lengths_Å": {"Ge161–Cl162": 2.12}, "bonded_neighbours_Å": {"Ge161": "Cl162 2.12, Cl163 2.12, Cl165 2.12, Cl164 2.12", "Cl162": "Ge161 2.12"}, "hirshfeld_charges_e": {"Ge161": 0.41, "Cl162": -0.1}, "homo_lumo_gap_eV": {"r²SCAN+rVV10": 5.27, "HSE06-D3(BJ)": 6.34}}, {"state": "the adsorbed complex", "is": "a minimum off the path, the lowest that was found with the gas whole, which may lie at another site", "energy_eV": -0.33, "lengths_Å": {"Ge161–Cl162": 2.12, "Ge161–H154": 3.02, "Cl164–H159": 2.99}, "stiff_vibrations_per_cm": [2063, 2102], "bonded_neighbours_Å": {"H154": "Si10 1.49", "H159": "Ge11 1.53", "Ge161": "Cl163 2.12, Cl165 2.12, Cl162 2.12, Cl164 2.12", "Cl162": "Ge161 2.12", "Cl164": "Ge161 2.12"}, "hirshfeld_charges_e": {"H154": -0.09, "H159": -0.08, "Ge161": 0.41, "Cl162": -0.05, "Cl164": -0.05}, "gap_eV": {"r²SCAN+rVV10": 1.96, "HSE06-D3(BJ)": 2.42}, "dipole_e_Å": 0.22}, {"state": "the surface after the step", "is": "a minimum", "lengths_Å": {"Ge161–Ge11": 2.43}, "stiff_vibrations_per_cm": [2081], "bonded_neighbours_Å": {"Ge11": "Si23 2.39, Si27 2.39, Ge161 2.43, Ge12 2.50", "Ge161": "Cl164 2.15, Cl165 2.17, Cl163 2.17, Ge11 2.43"}, "hirshfeld_charges_e": {"Ge11": 0.01, "Ge161": 0.3}, "gap_eV": {"r²SCAN+rVV10": 1.99, "HSE06-D3(BJ)": 2.42}, "band_edges_from_the_vacuum_eV": {"r²SCAN+rVV10": {"highest_filled": -5.71, "lowest_empty": -3.72}, "HSE06-D3(BJ)": {"highest_filled": -5.97, "lowest_empty": -3.55}}, "dipole_e_Å": -0.22}, {"state": "the leaving gas", "is": "a molecule of HCl", "lengths_Å": {"Cl162–H159": 1.28}, "stiff_vibrations_per_cm": [2973], "bonded_neighbours_Å": {"H159": "Cl162 1.28", "Cl162": "H159 1.28"}, "hirshfeld_charges_e": {"H159": 0.11, "Cl162": -0.11}, "homo_lumo_gap_eV": {"r²SCAN+rVV10": 7.8, "HSE06-D3(BJ)": 8.31}}]}, "structures": {"about": "Positions in Å of the reacting groups and the atoms that hold them, with the vacuum along +z. The slab is periodic in its plane, so two bonded atoms may be printed a cell apart. The minima and saddles are r²SCAN+rVV10's.", "the surface before the step": "Ge11 8.36 7.69 15.03; Ge12 10.85 7.69 15.03; Si23 7.79 5.74 13.76; Si27 7.79 9.63 13.76; H159 7.80 7.69 16.46", "the surface after the step": "Ge11 8.40 7.68 14.93; Ge12 10.89 7.69 15.03; Si23 7.78 5.70 13.74; Si27 7.78 9.67 13.75; Ge161 7.28 7.63 17.10; Cl163 5.93 5.94 17.25; Cl164 8.58 7.51 18.81; Cl165 6.02 9.36 17.41"}, "run_times": ["relaxations with the learned potential PET-MAD and D3(BJ) (160 atoms): 36 s on 8 vCPUs (AMD EPYC).", "search for the step's paths with the learned potential PET-MAD and D3(BJ), 2 runs (165 atoms): 6,273 to 15,625 s each on 16 vCPUs (AMD EPYC).", "r²SCAN+rVV10 relaxation in VASP, with the learned potential PET-MAD choosing the steps, 6 runs (160 to 165 atoms): 902 to 2,675 s each on 32 vCPUs (AMD EPYC, Intel Xeon).", "r²SCAN+rVV10 single point in VASP, after a rough start in RPBE, 6 runs (160 to 165 atoms): 391 to 916 s each on 32 vCPUs (AMD EPYC, Intel Xeon).", "r²SCAN+rVV10 relaxation of a molecule in VASP, with the learned potential PET-MAD choosing the steps, 2 runs (2 to 5 atoms): 73 to 121 s each on 8 vCPUs (AMD EPYC).", "r²SCAN+rVV10 single point of a molecule in VASP, after a rough start in RPBE, 2 runs (2 to 5 atoms): 108 to 112 s each on 8 vCPUs (AMD EPYC).", "r²SCAN+rVV10 search for saddles and their ends in VASP, with the learned potential PET-MAD choosing the steps, 2 runs (165 atoms): 29,515 to 44,737 s each on 32 vCPUs (AMD EPYC).", "search for the lowest product with the learned potential PET-MAD and D3(BJ) (165 atoms): 308 s on 16 vCPUs (Intel Xeon).", "rev-vdW-DF2 single point of a molecule in VASP, after a rough start in RPBE, 2 runs (2 to 5 atoms): 55 to 62 s each on 8 vCPUs (AMD EPYC).", "RPBE single point of a molecule in VASP, after a rough start in RPBE, 2 runs (2 to 5 atoms): 21 to 35 s each on 8 vCPUs (AMD EPYC).", "HSE06-D3(BJ) single point of a molecule in VASP, after a rough start in RPBE, 2 runs (2 to 5 atoms): 27 to 48 s each on 8 vCPUs (AMD EPYC).", "rev-vdW-DF2 single point in VASP, after a rough start in RPBE, 4 runs (160 to 165 atoms): 565 to 735 s each on 16 vCPUs (AMD EPYC, Intel Xeon).", "RPBE single point in VASP, after a rough start in RPBE, 4 runs (160 to 165 atoms): 438 to 542 s each on 16 vCPUs (AMD EPYC).", "HSE06-D3(BJ) single point in VASP, after a rough start in RPBE, 4 runs (160 to 165 atoms): 1,198 to 3,778 s each on 32 vCPUs (AMD EPYC, Intel Xeon).", "r²SCAN+rVV10 force constants by finite differences in VASP, 4 runs (160 to 165 atoms): 11,134 to 16,896 s each on 32 vCPUs (AMD EPYC, Intel Xeon).", "r²SCAN+rVV10 force constants by finite differences in VASP, 2 runs (2 to 5 atoms): 365 to 1,322 s each on 8 vCPUs (AMD EPYC, Intel Xeon)."]}